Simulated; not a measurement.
{"formula": "K2CaZr(C2O4)4·8H2O", "space_group": "I-4", "property": "band gap", "method": {"name": "HSE06, without phonons or spin–orbit coupling, but for the values that name the coupling", "program": "dft", "known_error": "In our tests on crystals other than halides to which it gave 4 to 6 eV, HSE06 missed 14 measured band gaps by 0.4 eV on average, nearly always too narrow, and 28 edges of absorption by as much, either way."}, "notes": ["Coordinates of k are in the reciprocal axes of the conventional cell."], "values": {"band_gap_eV": 4.91, "gap_type": "indirect, but nearly direct", "valence_top_at": "zone-boundary point k = (0.5, 0, 0.5)", "conduction_bottom_at": "Γ", "least_direct_gap_eV": 4.93, "least_direct_gap_at": "Γ", "band_gap_with_spin_orbit_eV": 4.91}, "structure": {"cell": {"a": 11.293, "c": 8.663}, "sites": [["K", "2a", 0, 0, 0], ["K", "2c", 0, 0.5, 0.25], ["Ca", "2b", 0, 0, 0.5], ["Zr", "2d", 0, 0.5, 0.75], ["H", "8g", 0.0921, 0.2589, 0.9904], ["H", "8g", 0.0913, 0.7543, 0.2624], ["H", "8g", 0.1689, 0.2502, 0.139], ["H", "8g", 0.1682, 0.7488, 0.1125], ["C", "8g", 0.0016, 0.7219, 0.5467], ["C", "8g", 0.0073, 0.2314, 0.7122], ["O", "8g", 0.0067, 0.6102, 0.5368], ["O", "8g", 0.0037, 0.7938, 0.4389], ["O", "8g", 0.0052, 0.3129, 0.8154], ["O", "8g", 0.0159, 0.1244, 0.7342], ["O", "8g", 0.1484, 0.2082, 0.0436], ["O", "8g", 0.147, 0.7048, 0.206]], "relaxed_in": "r²SCAN+rVV10", "starting_structure": "a calculated one from the Materials Project"}, "ground_state": {"method": "r²SCAN+rVV10", "program": "dft", "energy_above_hull_meV_per_atom": 35, "band_gap_eV": 3.6, "magnetic_order": "none"}, "notes_on_the_results": {"notes": ["Spin–orbit coupling doesn't change the gap in r²SCAN on this structure, and so is taken not to change HSE06's."]}, "run_times": {"this_property": ["HSE06 single point with band energies (52 atoms, 3×3×3 k-mesh, bands at 4 k-points): 54 s on 16 vCPUs (AMD EPYC).", "r²SCAN single point (52 atoms, 3×3×3 k-mesh): 20 s on 4 vCPUs (AMD EPYC).", "r²SCAN single point (52 atoms, 96 k-points): 15 s on 16 vCPUs (AMD EPYC).", "r²SCAN single point with band energies, 2 runs (52 atoms, 3×3×3 k-mesh): 22 s (bands at 27 k-points) and 23 s (bands at 26 k-points) on 16 vCPUs (AMD EPYC).", "r²SCAN+SOC single point with band energies (52 atoms, 3×3×3 k-mesh, with a search for the band edges over many further k-points): 1.8 min on 16 vCPUs (AMD EPYC).", "Together these used 60 vCPU-minutes.", "Of these, the runs added for a study of the band edges with spin–orbit coupling (methods run: r²SCAN, r²SCAN+SOC) used 46 vCPU-minutes.", "A calculation may also rest on runs that weren't added for it."]}}